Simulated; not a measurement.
{"property": "binding of a point defect to a dislocation", "host": "Si", "host_structure": "diamond-cubic", "dislocation": "90° Shockley partial", "burgers_vector": "1/6⟨112⟩, 2.22 Å long", "line": "⟨110⟩", "glide_plane": "{111}", "form": "glide set, with the double-period reconstruction", "defect": "interstitial C", "series": ["Interstitials at the 90° Shockley partial (double period) in Si, by defect", "Interstitial C at the dislocations of Si, by dislocation", "Interstitial C at the 90° Shockley partial (double period) in diamond-cubic elements, by host"], "definition": "The defect's energy in the perfect crystal less that at its best place found at the core, each over the same cell without it, so that a positive value means attraction. The defect is defined by the atoms added and removed, and may take any shape. The main value has the Fermi level at the middle of each method's own gap, and on each side the charge that HSE06 makes stable there, among those found. The cores' own bands keep their filling.", "cell": "A periodic cell of 576 atoms, 15.4 Å long along the line, has two straight dislocations of opposite sign, joined by a ribbon of intrinsic stacking fault. Each lies 19 Å from the nearest other, and the cell was strained to cancel its mean stress, except along the line. One dislocation takes the defect.", "method": "Plane-wave PAW DFT in our DFT code, at 0 K, with no vibrations or spin–orbit coupling. Every run has a cutoff of 330 eV (the middle of its fade, and below the program's default for many elements) and Gaussian smearing of 0.01 eV. r²SCAN relaxed the structures, at its own lattice. The values in HSE06 and a dielectric-dependent r²SCAN hybrid (8.5% exact exchange, which is 1/ε∞ in r²SCAN) are single points on those. Each supercell's energy follows our DFT code's search for lower electronic states, magnetic ones included. The reference is a perfect supercell of 576 atoms with the same length along the line. Forces are under 0.02 eV/Å, at the k-point (¼, ¼, ¼). Charged cells have Kumagai and Oba's correction, with r²SCAN's static permittivity (a mean of 11.7), and the two cells are aligned by the potential at the atoms farthest from the cores. A charge counts only where our own test finds its carriers bound to the defect, and not spread through the cell or along a core. A carrier that only a hybrid's own relaxation would trap is missed.", "search": "At the core the learned potential PET-MAD made 96 relaxations, from unlike hollows and other places and from random leaps. At each charge of the main search another learned potential relaxed 76 starts. In 120 more in all, the interstitial had changed places with a near atom. DFT relaxed 12 structures: the lowest of those, and at other charges its own lowest. The perfect crystal was searched likewise, with 6 in DFT.", "known_errors": "This kind of calculation missed its small check against measurements. In Si, r²SCAN binds neutral O 44% and neutral B 90% more strongly than measured, and neutral Au 53% more weakly, though measurements average over sites. A weaker check of sites, mostly against images of nitride alloys, passed with 9 of 10: in eight cases in GaN, AlN and diamond (four from one experiment) r²SCAN puts the solute on the observed side of the core, as its size alone would, and in GaN it picks the dislocation that gathers more Al, but not the one that gathers more Mg. Binding energies in other hosts, and the charge levels, are unchecked. In 15 repeats, a cell with 1.8 times the atoms changed r²SCAN's binding by 0.025 eV (3%) on average, and by up to 0.08 eV (20%) for a charged dopant in GaAs. In 5, a longer line changed it by 0.016 eV (1%) on average. In 29 random cases, two searches from different seeds, one twice as wide and neither with exchanges of atoms, gave main values within 0.05 eV in 25. For a vacancy and an interstitial in SiC they differed by 0.6 and 0.7 eV (19 and 66%). In 6 cases the energy at some charge differed by over 0.1 eV, so the other charges and the levels are less sure. On 67 bindings in 14 semiconductors, r²SCAN in VASP differed by 0.024 eV (2%) on average, and at most by 0.18 eV (43%), for Cu in InP. That leaves out five in which VASP ended in another spin state, and those in which it gave no value. In 58 tests of r²SCAN, PBEsol and RPBE on small cells, these settings gave forces within 0.5% of those at 600 eV with the default cores.", "charge": {"at_the_core": 0, "in_the_perfect_crystal": 0}, "binding_energy_eV": {"r²SCAN": 1.86, "HSE06": 1.87, "dielectric-dependent r²SCAN hybrid": 1.9}, "agreement": "All find attraction. They span 0.04 eV, or 2% of their mean size.", "by_charge": {"+1": {"r²SCAN at the core": "3 Si at 1.78–1.83 Å, 1.0 μB", "r²SCAN in the perfect crystal": "3 Si at 1.76–1.85 Å, 1.0 μB", "binding_eV": {"r²SCAN": 1.77, "HSE06": 1.7}}, "0": {"r²SCAN at the core": "3 Si at 1.77–1.81 Å, 0.0 μB", "r²SCAN in the perfect crystal": "3 Si at 1.73–1.81 Å, 0.0 μB", "binding_eV": {"r²SCAN": 1.86, "HSE06": 1.87}}, "−1": {"r²SCAN at the core": "3 Si at 1.80–1.81 Å, 1.0 μB, but not stable while the clean core is neutral, so the core itself may hold these carriers", "r²SCAN in the perfect crystal": "3 Si at 1.76–1.80 Å, 1.0 μB"}, "−2": {"r²SCAN at the core": "not calculated", "r²SCAN in the perfect crystal": "leaves electrons in a band"}}, "charge_levels": {"about": "Transitions between the charges that count, in eV above the perfect crystal's valence edge, so with no shallow, hydrogen-like ones. HSE06 has only the charges that r²SCAN makes stable in or near its gap, at the core or in the crystal. The core's are given only within the window in which the clean core stays neutral, as judged by the clean array's bands and by opening a bond to trap two carriers.", "r²SCAN": {"crystal's_gap": 0.77, "in_the_perfect_crystal": {"+1/0": 0.12, "0/−1": 0.69}, "window": [0.07, 0.59], "at_the_core": "none found", "binding_eV_with_the_Fermi_level_at_the_window's_ends": [1.81, 1.86]}, "HSE06": {"crystal's_gap": 1.15, "in_the_perfect_crystal": {"+1/0": 0.32, "0/−1": 1.02}, "window": [0.09, 0.97], "at_the_core": {"+1/0": 0.16}, "binding_eV_with_the_Fermi_level_at_the_window's_ends": [1.7, 1.87]}}, "by_place": {"about": "r²SCAN's binding at each unlike place that it relaxed, with the charge 0 there and in the perfect crystal.", "columns": ["x from the core's middle (Å)", "y", "the clean site's volume (% over the crystal's)", "nearest atoms", "binding (eV)"], "rows": [[-1.0, -0.3, 2.0, "3 Si at 1.77–1.81 Å", 1.86], [1.1, -0.1, 1.6, "3 Si at 1.76–1.80 Å", 1.63], [-1.1, 0.0, 1.4, "3 Si at 1.75–1.82 Å", 1.53], [1.1, 2.3, 3.9, "3 Si at 1.74–1.82 Å", 1.34]]}, "structures_in_r²SCAN": {"about": "Of the main states. Atoms are given in Å from the guest, with z along the line, and at the core y normal to {111}. The crystal's nearest neighbours are 2.36 Å apart. An interstitial's clean site is the six nearest atoms of the clean cell. A Löwdin charge depends on its basis, and suits only a comparison of the two places.", "clean_core": {"period_ang": 7.7, "in_7.70_ang_of_line": {"rings_of_3_4_5_or_7_atoms": {"5": 4, "7": 8}, "atoms_without_their_four_usual_neighbours": {}}, "shortest_and_longest_bonds_ang": {"Si–Si": [2.31, 2.46]}, "least_and_greatest_bond_angle_deg": [94, 134]}, "at_the_core": {"ang_from_the_core's_middle": 1.0, "side": "level with its middle", "clean_site's_Voronoi_volume_percent_over_the_crystal's": 2.0, "electron's_potential_energy_at_the_clean_site_over_the_far_atoms'_eV": -0.08, "nearest_atoms": "3 Si at 1.77–1.81 Å", "host_atoms_that_moved_over_0.3_bonds": 0, "Lowdin_charge_e": -0.99, "moment_added_to_the_cell_muB": 0.0, "atoms": ["C 0.00 0.00 0.00", "Si 0.83 -0.38 -1.51", "Si -1.79 -0.13 0.18", "Si 1.43 0.78 0.79", "Si -2.16 -2.44 0.23", "Si 1.15 3.10 0.34", "Si 1.16 -2.64 -1.68", "Si 1.70 -0.22 2.93", "Si -2.88 0.76 -1.70", "Si 1.11 -2.43 2.26", "Si -2.83 0.77 2.08", "Si 0.41 0.77 -3.49", "Si 3.68 -0.09 0.06", "Si -1.10 -3.26 -1.69", "Si 2.11 -3.31 0.32", "Si -1.09 -3.19 2.16", "Si -1.83 -0.03 -3.64", "Si -0.15 3.81 -1.59"]}, "in_the_perfect_crystal": {"nearest_atoms": "3 Si at 1.73–1.81 Å", "host_atoms_that_moved_over_0.3_bonds": 0, "Lowdin_charge_e": -1.02, "moment_added_to_the_cell_muB": 0.0, "relaxation_volume_from_the_cell's_pressure_ang3": 7.9, "atoms": ["C 0.00 0.00 0.00", "Si -1.41 1.01 0.01", "Si 1.43 1.12 0.01", "Si -0.58 -1.72 0.00", "Si 0.29 -2.60 -1.97", "Si 2.55 0.59 -1.97", "Si 0.29 -2.59 1.98", "Si 2.54 0.60 1.98", "Si -2.20 1.56 -2.07", "Si -2.20 1.56 2.09", "Si 2.50 -1.76 -1.95", "Si 2.50 -1.76 1.96", "Si 1.24 3.57 0.01", "Si -2.95 -2.36 0.01", "Si -0.89 0.63 -3.81", "Si -0.89 0.63 3.83"]}}, "run_times": ["r²SCAN relaxation of the host alone in the dipole's cell, with a search for lower electronic states, in our DFT code (576 atoms): 339 s on 32 vCPUs (AMD EPYC).", "a search of a defect's sites and shapes, with the learned potential PET-MAD, 2 runs (576 atoms): 301 to 449 s each on 16 vCPUs (AMD EPYC).", "r²SCAN relaxation of the defect in the dipole's cell, with a search for lower electronic states, in our DFT code, 12 runs (577 atoms): 390 to 1,841 s each on 32 vCPUs (AMD EPYC, Intel Xeon).", "relaxations with a learned potential, and not DFT, 16 runs (577 atoms): 6 to 28 s each on one shared H100.", "r²SCAN relaxation of the host after the guest has left, in the dipole's cell, with a search for lower electronic states, in our DFT code (576 atoms): 366 s on 32 vCPUs (AMD EPYC).", "HSE06 single point of the defect in the dipole's cell, with a search for lower electronic states, in our DFT code, 3 runs (577 atoms): 46 to 48 s each on one H200.", "HSE06 single point of the host alone in the dipole's cell, with a search for lower electronic states, in our DFT code (576 atoms): 44 s on one H200.", "r²SCAN relaxation of carriers that the clean core traps, in the dipole's cell, with a search for lower electronic states, in our DFT code, 2 runs (576 atoms): 328 to 339 s each on 32 vCPUs (AMD EPYC).", "dielectric-dependent r²SCAN hybrid single point of the defect in the dipole's cell, with a search for lower electronic states, in our DFT code (577 atoms): 60 s on one H200.", "dielectric-dependent r²SCAN hybrid single point of the host alone in the dipole's cell, with a search for lower electronic states, in our DFT code (576 atoms): 54 s on one H200.", "r²SCAN relaxation of the host alone in the perfect supercell, with a search for lower electronic states, in our DFT code (576 atoms): 321 s on 32 vCPUs (AMD EPYC).", "r²SCAN relaxation of the defect in the perfect supercell, with a search for lower electronic states, in our DFT code, 6 runs (577 atoms): 381 to 2,068 s each on 32 vCPUs (AMD EPYC).", "HSE06 single point of the defect in the perfect supercell, with a search for lower electronic states, in our DFT code (577 atoms): 52 s on one H100.", "HSE06 single point of the host alone in the perfect supercell, with a search for lower electronic states, in our DFT code (576 atoms): 47 s on one H100.", "HSE06 single point of the defect in the perfect supercell, with a search for lower electronic states, in our DFT code, 2 runs (577 atoms): 48 to 49 s each on one H200.", "dielectric-dependent r²SCAN hybrid single point of the defect in the perfect supercell, with a search for lower electronic states, in our DFT code (577 atoms): 63 s on one H200.", "dielectric-dependent r²SCAN hybrid single point of the host alone in the perfect supercell, with a search for lower electronic states, in our DFT code (576 atoms): 56 s on one H200."]}